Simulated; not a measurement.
{"series": "the step X–H + H in a bond of the channel → bare X + H₂, in a cell of charge −1 (X is the site's own atom), at the dangling bonds in a stack of HfO₂ on Ge(001)", "what_changes": "the site", "about": "These values are gathered from the members' own records, and the series may have further members that aren't given here. A pair of members is compared in the methods that have both. The methods disagree on it if two put it in opposite orders, each by more than any stated margin, and it's otherwise too close to tell if one is within that margin. Signs are counted likewise. A percentage is null where the mean size is within the margin. Agreement between methods doesn't show that they're right.", "quantities": [{"quantity": "the barrier from the start, in eV", "methods_and_checks": ["Plane-wave PAW DFT, with waves that fade out about a cutoff of 510 eV and end at 561, the one k-point (¼, ¼, ¼) and 0.01 eV of Gaussian smearing. A learned potential proposed each route, and r²SCAN and HSE06 each relaxed its ends and its elastic band, unless a member's note says otherwise. The other hybrids are single points on HSE06's path, and the other functionals on r²SCAN's. Each member has its own lowest route, so the partner atoms can differ, as well as what the series changes. A route has a start and an end. Each is this route's own local minimum, with the reactants or the products side by side, and their lowest form can lie well under it. A site alone was relaxed once from the clean stack's structure, with no search for lower forms. Against 10 measured activation energies of H₂'s reaction with dangling bonds and of the H's loss, with zero-point terms, HSE06 was 0.35 eV off on average (16% of their size). That missed our marks, but beat predicting no change between like cases. The others' mean misses were: HISS 0.36 eV (17%), r²SCAN 0.39 eV (18%). At the Si and Ge of a channel, its barriers counted from H₂ in the gas were on average 0.33 eV too low (21%), and its energies to free an H atom 0.48 eV too high (18%). Some of the measured barriers count from H₂ dissolved in the oxide, which could move that first error by 0.1 eV (6%) either way. Those are all in Si, SiGe, SiC or SiO₂, and no other material's, passivant's or step's energy was checked. For HfO₂ on Ge(001), the HSE06 barrier for holes from Ge into amorphous HfO₂, as a mean over its interfaces, is 0.86 eV (32%) under the median of 6 laboratories' measurements, which span 0.6 eV. For HfO₂ on Ge(001), the HSE06 barrier for electrons from Ge into amorphous HfO₂, as a mean over its interfaces, is 1.05 eV (53%) over the median of 3 laboratories' measurements. "], "members": [{"member": "a dangling bond on Ge, backed by three Ge, at H107, 0.7 Å into the Ge from interface 2, the lower (001) face of Ge under HfO₂", "note": "In HSE06 and r²SCAN H217 starts on Ge2 alone, and not midway in a bond.", "HSE06": 0.81, "HISS": 1.01, "r²SCAN": 0.71}, {"member": "a dangling bond on Ge, backed by two Ge and one O, at H105, 0.4 Å into the Ge from interface 2, the lower (001) face of Ge under HfO₂", "note": "In HSE06 and r²SCAN H217 starts on Ge2 alone, and not midway in a bond. In HSE06 and r²SCAN an atom over 5 Å away moves by over 0.4 Å between the ends, so the energies may include a change in the stack itself. In r²SCAN the program warned that an end may lie above its minimum, which would make the barrier from it too low. In r²SCAN the path dips at least 0.06 eV under its start on that side of the top, so the barrier from that dip is higher. In r²SCAN another route's start, with the reactants placed otherwise, lies 0.19 eV under this one's, so the barrier from there is that much higher. In r²SCAN another route's end, with the products placed otherwise, lies 0.28 eV under this one's, so the barrier from there is that much higher. The two paths differ in whether O102–Hf162, O130–Hf197, Hf131–O143, Hf145–O151, Hf119–O125, Hf119–O148, Hf119–O190, Hf128–O196, O150–Hf202, O151–Hf177, O111–Hf160, O115–Hf197, O151–Hf166 and O176–Hf199 change, so some of the functionals' spread may come from that.", "HSE06": 0.78, "HISS": 0.93, "r²SCAN": 0.57}], "agreement": {"margin": 0.05, "all methods": {"on_each_member's_sign": {"agree": 2, "disagree": 0}, "on_each_pair's_order": {"agree": 0, "disagree": 0, "too_close_to_tell": 1}}, "HISS against HSE06": {"on_each_member's_sign": {"agree": 2, "disagree": 0}, "on_each_pair's_order": {"agree": 0, "disagree": 0, "too_close_to_tell": 1}, "mean_difference": 0.175, "mean_absolute_difference_as_percent_of_the_mean_size": 22.0, "mean_absolute_difference_in_changes_between_members_as_percent_of_their_mean_size": null}, "r²SCAN against HSE06": {"on_each_member's_sign": {"agree": 2, "disagree": 0}, "on_each_pair's_order": {"agree": 0, "disagree": 0, "too_close_to_tell": 1}, "mean_difference": -0.155, "mean_absolute_difference_as_percent_of_the_mean_size": 19.5, "mean_absolute_difference_in_changes_between_members_as_percent_of_their_mean_size": null}}}, {"quantity": "the reverse barrier, in eV", "methods_and_checks": ["Plane-wave PAW DFT, with waves that fade out about a cutoff of 510 eV and end at 561, the one k-point (¼, ¼, ¼) and 0.01 eV of Gaussian smearing. A learned potential proposed each route, and r²SCAN and HSE06 each relaxed its ends and its elastic band, unless a member's note says otherwise. The other hybrids are single points on HSE06's path, and the other functionals on r²SCAN's. Each member has its own lowest route, so the partner atoms can differ, as well as what the series changes. A route has a start and an end. Each is this route's own local minimum, with the reactants or the products side by side, and their lowest form can lie well under it. A site alone was relaxed once from the clean stack's structure, with no search for lower forms. Against 10 measured activation energies of H₂'s reaction with dangling bonds and of the H's loss, with zero-point terms, HSE06 was 0.35 eV off on average (16% of their size). That missed our marks, but beat predicting no change between like cases. The others' mean misses were: HISS 0.36 eV (17%), r²SCAN 0.39 eV (18%). At the Si and Ge of a channel, its barriers counted from H₂ in the gas were on average 0.33 eV too low (21%), and its energies to free an H atom 0.48 eV too high (18%). Some of the measured barriers count from H₂ dissolved in the oxide, which could move that first error by 0.1 eV (6%) either way. Those are all in Si, SiGe, SiC or SiO₂, and no other material's, passivant's or step's energy was checked. For HfO₂ on Ge(001), the HSE06 barrier for holes from Ge into amorphous HfO₂, as a mean over its interfaces, is 0.86 eV (32%) under the median of 6 laboratories' measurements, which span 0.6 eV. For HfO₂ on Ge(001), the HSE06 barrier for electrons from Ge into amorphous HfO₂, as a mean over its interfaces, is 1.05 eV (53%) over the median of 3 laboratories' measurements. "], "members": [{"member": "a dangling bond on Ge, backed by three Ge, at H107, 0.7 Å into the Ge from interface 2, the lower (001) face of Ge under HfO₂", "note": "In HSE06 and r²SCAN H217 starts on Ge2 alone, and not midway in a bond.", "HSE06": 1.59, "HISS": 1.73, "r²SCAN": 1.53}, {"member": "a dangling bond on Ge, backed by two Ge and one O, at H105, 0.4 Å into the Ge from interface 2, the lower (001) face of Ge under HfO₂", "note": "In HSE06 and r²SCAN H217 starts on Ge2 alone, and not midway in a bond. In HSE06 and r²SCAN an atom over 5 Å away moves by over 0.4 Å between the ends, so the energies may include a change in the stack itself. In r²SCAN the program warned that an end may lie above its minimum, which would make the barrier from it too low. In r²SCAN the path dips at least 0.06 eV under its start on that side of the top, so the barrier from that dip is higher. In r²SCAN another route's start, with the reactants placed otherwise, lies 0.19 eV under this one's, so the barrier from there is that much higher. In r²SCAN another route's end, with the products placed otherwise, lies 0.28 eV under this one's, so the barrier from there is that much higher. The two paths differ in whether O102–Hf162, O130–Hf197, Hf131–O143, Hf145–O151, Hf119–O125, Hf119–O148, Hf119–O190, Hf128–O196, O150–Hf202, O151–Hf177, O111–Hf160, O115–Hf197, O151–Hf166 and O176–Hf199 change, so some of the functionals' spread may come from that.", "HSE06": 1.39, "HISS": 1.54, "r²SCAN": 1.28}], "agreement": {"margin": 0.05, "all methods": {"on_each_member's_sign": {"agree": 2, "disagree": 0}, "on_each_pair's_order": {"agree": 1, "disagree": 0}}, "HISS against HSE06": {"on_each_member's_sign": {"agree": 2, "disagree": 0}, "on_each_pair's_order": {"agree": 1, "disagree": 0}, "mean_difference": 0.145, "mean_absolute_difference_as_percent_of_the_mean_size": 9.7, "mean_absolute_difference_in_changes_between_members_as_percent_of_their_mean_size": 5.0}, "r²SCAN against HSE06": {"on_each_member's_sign": {"agree": 2, "disagree": 0}, "on_each_pair's_order": {"agree": 1, "disagree": 0}, "mean_difference": -0.085, "mean_absolute_difference_as_percent_of_the_mean_size": 5.7, "mean_absolute_difference_in_changes_between_members_as_percent_of_their_mean_size": 25.0}}}, {"quantity": "the reaction energy, in eV", "methods_and_checks": ["Plane-wave PAW DFT, with waves that fade out about a cutoff of 510 eV and end at 561, the one k-point (¼, ¼, ¼) and 0.01 eV of Gaussian smearing. A learned potential proposed each route, and r²SCAN and HSE06 each relaxed its ends and its elastic band, unless a member's note says otherwise. The other hybrids are single points on HSE06's path, and the other functionals on r²SCAN's. Each member has its own lowest route, so the partner atoms can differ, as well as what the series changes. A route has a start and an end. Each is this route's own local minimum, with the reactants or the products side by side, and their lowest form can lie well under it. A site alone was relaxed once from the clean stack's structure, with no search for lower forms. Against 10 measured activation energies of H₂'s reaction with dangling bonds and of the H's loss, with zero-point terms, HSE06 was 0.35 eV off on average (16% of their size). That missed our marks, but beat predicting no change between like cases. The others' mean misses were: HISS 0.36 eV (17%), r²SCAN 0.39 eV (18%). At the Si and Ge of a channel, its barriers counted from H₂ in the gas were on average 0.33 eV too low (21%), and its energies to free an H atom 0.48 eV too high (18%). Some of the measured barriers count from H₂ dissolved in the oxide, which could move that first error by 0.1 eV (6%) either way. Those are all in Si, SiGe, SiC or SiO₂, and no other material's, passivant's or step's energy was checked. For HfO₂ on Ge(001), the HSE06 barrier for holes from Ge into amorphous HfO₂, as a mean over its interfaces, is 0.86 eV (32%) under the median of 6 laboratories' measurements, which span 0.6 eV. For HfO₂ on Ge(001), the HSE06 barrier for electrons from Ge into amorphous HfO₂, as a mean over its interfaces, is 1.05 eV (53%) over the median of 3 laboratories' measurements. "], "members": [{"member": "a dangling bond on Ge, backed by three Ge, at H107, 0.7 Å into the Ge from interface 2, the lower (001) face of Ge under HfO₂", "note": "In HSE06 and r²SCAN H217 starts on Ge2 alone, and not midway in a bond.", "HSE06": -0.79, "HISS": -0.73, "r²SCAN": -0.82}, {"member": "a dangling bond on Ge, backed by two Ge and one O, at H105, 0.4 Å into the Ge from interface 2, the lower (001) face of Ge under HfO₂", "note": "In HSE06 and r²SCAN H217 starts on Ge2 alone, and not midway in a bond. In HSE06 and r²SCAN an atom over 5 Å away moves by over 0.4 Å between the ends, so the energies may include a change in the stack itself. In r²SCAN the program warned that an end may lie above its minimum, which would make the barrier from it too low. In r²SCAN the path dips at least 0.06 eV under its start on that side of the top, so the barrier from that dip is higher. In r²SCAN another route's start, with the reactants placed otherwise, lies 0.19 eV under this one's, so the barrier from there is that much higher. In r²SCAN another route's end, with the products placed otherwise, lies 0.28 eV under this one's, so the barrier from there is that much higher. The two paths differ in whether O102–Hf162, O130–Hf197, Hf131–O143, Hf145–O151, Hf119–O125, Hf119–O148, Hf119–O190, Hf128–O196, O150–Hf202, O151–Hf177, O111–Hf160, O115–Hf197, O151–Hf166 and O176–Hf199 change, so some of the functionals' spread may come from that.", "HSE06": -0.61, "HISS": -0.61, "r²SCAN": -0.71}], "agreement": {"margin": 0.05, "all methods": {"on_each_member's_sign": {"agree": 2, "disagree": 0}, "on_each_pair's_order": {"agree": 1, "disagree": 0}}, "HISS against HSE06": {"on_each_member's_sign": {"agree": 2, "disagree": 0}, "on_each_pair's_order": {"agree": 1, "disagree": 0}, "mean_difference": 0.03, "mean_absolute_difference_as_percent_of_the_mean_size": 4.3, "mean_absolute_difference_in_changes_between_members_as_percent_of_their_mean_size": 33.3}, "r²SCAN against HSE06": {"on_each_member's_sign": {"agree": 2, "disagree": 0}, "on_each_pair's_order": {"agree": 1, "disagree": 0}, "mean_difference": -0.065, "mean_absolute_difference_as_percent_of_the_mean_size": 9.3, "mean_absolute_difference_in_changes_between_members_as_percent_of_their_mean_size": 38.9}}}]}